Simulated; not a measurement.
{"title": "Diffusion of Al through Ti₅Si₃, by Ti vacancies", "series": ["Al in silicides, on a metal's site", "Guests in Ti₅Si₃, on the Ti site"], "method": "Plane-wave PAW DFT in our DFT code, in a neutral periodic cell of the ideal crystal, of fixed size, at 0 K, with no zero-point energy or spin–orbit coupling. The learned potential PET-OMat-S 1.0 proposed starting structures, and gives none of the values. r²SCAN relaxed them with quicker settings: a 2×2×2 k-mesh, a smearing of 0.2 eV, coarser grids, larger cores for a host's late metals, and plane waves that fade out around 390 eV. r²SCAN's energies are single points at those structures, on a 5×5×5 mesh (interpolated from a coarser one) with that cutoff at 390 eV and a search for lower electronic and magnetic states, and are extrapolated from a smearing of 0.1 eV to none. PBEsol, RPBE and optB86b-vdW gave single points on the coarse mesh, with spin only where r²SCAN has moments and with those structures stretched to each one's own lattice, and take r²SCAN's correction for the mesh.", "search": "The potential found 24 forms and tried 107 paths between them. r²SCAN then made 15 relaxations, screened the saddles that could matter by single points, and made 11 climbing-image elastic bands, from bent starts. No saddle's vibrations were calculated. The search allows one vacancy, within 5.7 Å of the guest, and at most one host atom on a wrong site, so it leaves out clusters of vacancies. This is diffusion through the perfect lattice, while in a real film grain boundaries are often much faster.", "definitions": "The migration barrier is the highest saddle of the lowest path found on which the guest can travel without end, over the defect's lowest form. The pair has to travel as a whole, so the vacancy must also get round the guest, or leave it and come back. A binding energy is positive where the two attract. The activation energies are the highest saddle over the lone guest on its site, with and without the cost of making the vacancy, and hold at low temperature while few guests are paired. But where a vacancy costs less than the binding energy, most guests on these sites are paired in equilibrium, so the one with equilibrium vacancies counts from the pair, and equals the migration barrier. Clusters aren't allowed for. A guest that prefers another sort of site has to pay that difference too. A removed host atom goes to a reservoir at either of two limits. Each is where the host meets that pure element (hexagonal close-packed Ti; diamond-cubic Si) or, if that comes first, where the other element's vacancies cost nothing. Each method has its own limits, which are named as in r²SCAN. These are outer bounds, which ignore antisites, the host's other compounds and any that the guest would form. A relaxation volume is by how much the defect would swell the crystal at a fixed shape (which the bulk modulus also assumes), and directions are on the conventional cell's three axes.", "known_errors": "Against measurements, the main method's activation energies with equilibrium vacancies, taken at a pure element's chemical potential or midway between the two and not at these records' narrower limits, were 51% off on average (2.25 eV, and at worst 101% too high, for Mo in MoSi₂) for 10 cases in TiC, ZrC, NbC, NiAl, MoSi₂, TiSi₂, CoSi₂ and TiN, and 9 were too high. That misses our mark for the values. The other functionals erred alike. The cell's size and the search's limits explain a part. The rest, which wasn't tested, is probably that real samples are off stoichiometry, and diffuse by clusters of defects or along boundaries. So diffusion in a real film may be many decades faster. The barrier wasn't checked apart from the other terms. In tests, a final mesh 1.6 times as dense moved 9 barriers by 0.01 eV on average (0.4% of their size, and 0.03 eV at most), and 21 vacancies' formation energies by 0.03 eV on average (1.4% of their size, and 0.13 eV at most). Cells of twice the size moved 14 barriers by 0.09 eV on average (3.0% of their size, and 0.39 eV at most), and 12 vacancies' formation energies by 0.07 eV on average (2.3% of their size, and 0.29 eV at most). VASP in our DFT code's place moved 7 barriers by 0.01 eV on average (0.3% of their size, and 0.02 eV at most), and 4 vacancies' formation energies by 0.01 eV on average (0.3% of their size, and 0.02 eV at most). The search can miss a lower path or form. Of 53 routes that a test searched again, twice as hard and with other potentials, 4 ended with a saddle or a resting form over 0.1 eV lower, and 2 with one that much higher, by up to 23% of the barrier. Binding energies are less sure in proportion. The denser mesh moved 7 of them by 0.03 eV on average (9% of their size, and 0.06 eV at most), and the larger cells moved 10 by 0.04 eV (10%, and 0.14 eV at most).", "host": {"name": "Ti₅Si₃", "structure": "Mn₅Si₃ type", "space_group": "P6_3/mcm (193)", "r²SCAN lattice constants, Å": [7.444, 7.444, 5.113], "r²SCAN bulk modulus, GPa": 148, "supercell": "144 sites, at least 12.89 Å from their images", "formation energy, eV per atom": {"r²SCAN": -0.81, "PBEsol": -0.84, "RPBE": -0.75, "optB86b-vdW": -0.78}, "r²SCAN chemical potentials, in eV from the pure elements'": {"Ti-rich": {"Ti": 0.0, "Si": -2.17}, "Si-rich": {"Ti": -1.3, "Si": 0.0}}}, "values": {"migration barrier, eV": {"r²SCAN": 2.62, "PBEsol": 2.63, "RPBE": 2.46, "optB86b-vdW": 2.55}, "vacancy's formation energy, eV": {"against pure Ti": {"r²SCAN": 2.87, "PBEsol": 3.0, "RPBE": 2.67, "optB86b-vdW": 2.82}, "Ti-rich": {"r²SCAN": 2.87, "PBEsol": 3.0, "RPBE": 2.67, "optB86b-vdW": 2.82}, "Si-rich": {"r²SCAN": 1.56, "PBEsol": 1.66, "RPBE": 1.47, "optB86b-vdW": 1.58}}, "activation energy with equilibrium vacancies, eV": {"Ti-rich": {"r²SCAN": 5.34, "PBEsol": 5.41, "RPBE": 4.96, "optB86b-vdW": 5.13}, "Si-rich": {"r²SCAN": 4.03, "PBEsol": 4.06, "RPBE": 3.76, "optB86b-vdW": 3.89}}, "binding energy of the lowest pair, eV": {"r²SCAN": 0.15, "PBEsol": 0.23, "RPBE": 0.18, "optB86b-vdW": 0.24}, "activation energy at a fixed concentration of vacancies, eV": {"r²SCAN": 2.47, "PBEsol": 2.4, "RPBE": 2.29, "optB86b-vdW": 2.31}, "the path's highest hop that moves the guest": {"in which": "the guest moves 3.19 Å", "its top over the lowest pair, eV": {"r²SCAN": 1.93, "PBEsol": 1.97, "RPBE": 1.75, "optB86b-vdW": 1.86}}, "directions": "That barrier is for travel along [0 0 1] or any equivalent. A vacancy that goes further than 5.7 Å from the guest wasn't tried, and might open more directions at that barrier.", "migration barrier in all three dimensions (an upper bound), eV": {"r²SCAN": 3.0, "PBEsol": 2.95, "RPBE": 2.73, "optB86b-vdW": 2.9}, "agreement": "r²SCAN, PBEsol, RPBE and optB86b-vdW put the migration barrier from 2.46 to 2.63 eV, a spread of 6% of r²SCAN's value."}, "rates": {"about": "Each is log₁₀ of a rate in s⁻¹, as ν exp(−E/kT) with that functional's energy. ν is 4.4 THz, the frequency in a sine-shaped well of the limiting hop's r²SCAN height, length and mass. That leaves out the entropy and the number of equivalent hops, which can add two or more decades, and an error of 0.1 eV is 0.75 decades at 400 °C.", "one pair's passages over the highest saddle": {"100 °C": {"r²SCAN": -22.7, "PBEsol": -22.9, "RPBE": -20.6, "optB86b-vdW": -21.7}, "400 °C": {"r²SCAN": -6.9, "PBEsol": -7.0, "RPBE": -5.8, "optB86b-vdW": -6.4}, "800 °C": {"r²SCAN": 0.4, "PBEsol": 0.3, "RPBE": 1.1, "optB86b-vdW": 0.7}}}, "the lowest form, in r²SCAN": {"form": "The guest is on a site of Ti, 0.24 Å from its centre. Empty site: Ti (2.3 Å from the guest).", "guest's nearest atoms' distances, Å": {"Si": [2.55, 2.55, 2.55, 2.76, 2.76, 2.76], "Ti": [2.74, 3.04, 3.05, 3.05, 3.2, 3.2, 3.2]}, "guest's moment, μB": -0.01, "relaxation volume, Å³": -7.8, "atoms around the guest (x y z from it, Å)": "Si -0.80 2.15 -1.11; Si 2.26 -0.38 -1.11; Si -1.46 -1.77 -1.11; Ti 0.00 0.00 2.74; Si 0.81 2.15 1.53; Si 1.46 -1.77 1.53; Si -2.26 -0.38 1.53; Ti 0.93 -2.71 -1.02; Ti 1.89 2.16 -1.02; Ti -2.82 0.55 -1.02; Ti -1.84 2.15 1.50; Ti -0.94 -2.67 1.49; Ti 2.78 0.52 1.50"}, "the highest saddle, in r²SCAN": {"on a hop in which": "an atom of Ti moves 3.22 Å", "that atom's nearest atoms' distances, Å": {"Si": [2.52, 2.52, 3.21, 3.22], "Ti": [2.71, 2.71, 3.24, 3.24], "Al": [3.09]}, "guest's nearest atoms' distances, Å": {"Ti": [2.56, 2.56, 3.09, 3.09, 3.09, 3.15, 3.15], "Si": [2.63, 2.64, 2.64, 2.64, 2.77, 2.77]}, "guest's moment, μB": 0.01, "relaxation volume, Å³": 0.4, "atoms around the guest (x y z from it, Å)": "Ti -0.04 0.10 2.56; Ti -0.10 -0.01 -2.56; Si -1.47 -1.80 -1.24; Si 0.82 2.18 1.24; Si 1.42 -1.77 1.35; Si 2.24 -0.35 -1.35; Si -2.29 -0.45 1.49; Si -0.76 2.21 -1.50; Ti 0.92 -2.66 -1.26; Ti 2.77 0.54 1.26; Ti -2.68 1.55 0.00; Ti -0.96 -2.71 1.30; Ti 1.87 2.18 -1.30"}, "path": {"about": "Energies here are r²SCAN's with the quicker settings, over form A, which is the lowest with the final ones. These hops can be repeated without end, and each round advances the guest by 2.56 Å along [0 0 1] on average.", "forms": {"A": {"energy, eV": 0.0, "form": "The guest is on a site of Ti, 0.24 Å from its centre. Empty site: Ti (2.3 Å from the guest)."}, "B": {"energy, eV": 0.08, "form": "The guest is on a site of Ti, 0.1 Å from its centre. Empty site: Ti (3.2 Å from the guest)."}, "C": {"energy, eV": 0.7, "form": "The guest is on a site of Ti, 0.01 Å from its centre. Empty site: Ti (3.1 Å from the guest)."}}, "hops": [{"from": "B", "to": "B", "in which": "an atom of Ti moves 2.3 Å", "top, eV": 1.61}, {"from": "B", "to": "C", "in which": "the guest moves 3.19 Å", "top, eV": 1.96}, {"from": "C", "to": "C", "in which": "an atom of Ti moves 3.22 Å", "top, eV": 2.69}, {"from": "C", "to": "B", "in which": "the guest moves 3.19 Å", "top, eV": 1.96}]}, "run_times": ["r²SCAN relaxation of the perfect supercell, in our DFT code (144 atoms): 132 s on 16 vCPUs (AMD EPYC).", "r²SCAN single points at the full cutoff, on the fine mesh with a search for lower electronic states, and on the coarse mesh, in our DFT code, 11 runs (143 to 144 atoms): 1,320 to 3,569 s each on 32 vCPUs (AMD EPYC, Intel Xeon).", "single points in PBEsol, RPBE, optB86b-vdW, in our DFT code, 4 runs (143 to 144 atoms): 230 to 13,009 s each on 8 vCPUs (AMD EPYC).", "relaxations of a reference crystal or molecule in each functional, in our DFT code, 8 runs (2 to 16 atoms): 5 to 34 s each on 8 vCPUs (AMD EPYC).", "a search for forms and paths with the learned potential PET-OMat-S 1.0, which only proposes structures (143 atoms): 603 s on 8 vCPUs (Intel Xeon).", "a stretch of the search for the lowest path, which is many r²SCAN relaxations and elastic bands, in our DFT code, 3 runs (143 atoms): 2,102 to 2,854 s each on 16 vCPUs (AMD EPYC).", "a search for single sites' forms with the learned potential PET-OMat-S 1.0, which only proposes structures, 2 runs (143 to 144 atoms): 95 to 348 s each on 4 vCPUs (AMD EPYC, Intel Xeon).", "r²SCAN relaxations of one site, in our DFT code, 2 runs (143 to 144 atoms): 296 to 1,267 s each on 8 vCPUs (AMD EPYC)."]}